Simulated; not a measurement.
{"formula": "MnFeAl12", "space_group": "Amm2", "property": "altermagnetism and spin splitting", "method": {"name": "r²SCAN", "program": "dft", "known_error": "Its classing of a given order agreed with a second analysis for all 137 antiferromagnets in our tests, so it is as sure as the calculated order and structure."}, "notes": ["The remaining notes are on the crystal's structure and ground state.", "r²SCAN puts the magnetic metals Cr, Fe and Co too low in energy beside many of their compounds, so one that has been made can seem unstable, most of all where that element is among its competing phases.", "r²SCAN can give a metal moments that are too large, or that the real one lacks, and can choose the wrong order."], "structure": {"cell": {"a": 8.72, "b": 7.449, "c": 6.405}, "sites": [["Mn", "2a", 0, 0, 0], ["Fe", "2b", 0.5, 0, 0.0773], ["Al", "4c", 0.1507, 0, 0.6819], ["Al", "4c", 0.3488, 0, 0.3909], ["Al", "4d", 0, 0.1827, 0.3279], ["Al", "4e", 0.5, 0.1828, 0.7484], ["Al", "8f", 0.2513, 0.1752, 0.0359]], "relaxed_in": "r²SCAN", "starting_structure": "a calculated one from the Materials Project"}, "values": {"is_altermagnet": false, "largest_spin_moment_within_a_sphere_μB": 1.01}, "ground_state": {"method": "r²SCAN", "program": "dft", "energy_above_hull_meV_per_atom": 8, "magnetic_order": "antiferromagnetic"}, "notes_on_the_results": {"notes": ["In the calculated order, spins are parallel out to 4.39 Å, and opposed in all of the Fe–Fe pairs at 4.91 Å and in all of the Mn–Mn pairs at 4.91 Å. The real crystal's pattern can be another.", "It isn't an altermagnet, since a translation takes one spin's atoms to the other's, which makes the two spins' bands the same at every k-point. None of the orders that were searched is one."]}}